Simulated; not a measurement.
{"formula": "Ca2AlNbO6", "space_group": "P2_1/c", "property": "the electronic and static permittivities, Born charges and optical vibrations at Γ", "method": {"name": "the dielectric response, starting from the crystal as relaxed in r²SCAN+D4", "program": "our DFT code", "run_in": "r²SCAN+D4", "as_run": ["Our DFT code calculated the response to a field by perturbation theory in r²SCAN, and the vibrations at Γ from displacements in r²SCAN+D4, for the relaxed crystal."], "by_quantity": ["birefringence: r²SCAN, of the electrons alone, at long wavelengths; in size", "electronic permittivity: r²SCAN", "refractive index: r²SCAN, of the electrons alone, at long wavelengths"], "in_general": "Perturbation theory gives the electronic permittivity and, except in most magnets, the Born charges. Where it can't take the ground state's functional, another stands in. Harmonic vibrations give the ions' part. Against measurements, r²SCAN's electronic permittivity was typically 5% off (HSE06's 2%), at worst 31% high or 66% low, and the top frequency 3%. Across 120 crystals, r²SCAN's static permittivity was typically 4% off below 20, and 21% above. Our DFT code gives the electrons' response and force constants. A repeat uses VASP. Our own scripts take slopes where runs give only forces or Berry phases, impose symmetry and sum rules, find the modes, and apply Gonze and Lee's formulas."}, "notes": ["Our DFT code calculated the response to a field by perturbation theory in r²SCAN, and the vibrations at Γ from displacements in r²SCAN+D4, for the relaxed crystal."], "structure": {"cell": {"a": 5.348, "b": 5.414, "c": 9.277, "beta": 125.08}, "sites": [["Ca", "4e", 0.2413, 0.0372, 0.749], ["Al", "2a", 0, 0, 0], ["Nb", "2d", 0.5, 0, 0.5], ["O", "4e", 0.169, 0.2168, 0.4622], ["O", "4e", 0.2449, 0.7081, 0.4616], ["O", "4e", 0.3178, 0.0166, 0.2449]], "relaxed_in": "r²SCAN+D4", "starting_structure": "a calculated one from the Open Quantum Materials Database"}, "values": {"electronic_permittivity": "4.24 (in r²SCAN)", "static_permittivity": 22.9, "refractive_index": "2.058 (in r²SCAN)", "birefringence": "0.016 (in r²SCAN)", "lowest_optical_vibration_at_Γ_in_cm⁻¹": 126, "highest_vibration_at_Γ_without_the_longitudinal_shift_in_cm⁻¹": 836, "highest_vibration_at_Γ_with_the_longitudinal_shift_in_cm⁻¹": 836}, "notes_on_the_results": {"notes": ["Electronic permittivity ε∞, with the ions held: 4.23 along b, and from 4.20 to 4.27 in the plane of a and c, with a mean of 4.24. Well below the gap and above the vibrations, the mean gives a refractive index of 2.058, and the birefringence is 0.016.", "Born charges in e, as means over directions: Ca +2.45, Al +3.95, Nb +6.22, O1 −2.50 (principal values −3.78, −1.87 and −1.86), O2 −2.52 (principal values −3.88, −1.87 and −1.82), O3 −2.51 (principal values −3.82, −1.95 and −1.77).", "Static permittivity, with the ions free and the cell held: 23.3 along b, and from 21.9 to 23.6 in the plane of a and c, with a mean of 22.9. Of the 18.7 that the ions add to the mean, 2.19 comes from the vibration at 301 cm⁻¹ (kinetic energy 48% O and 40% Nb), 1.89 from that at 180 cm⁻¹ (48% O and 38% Ca) and 1.82 from that at 315 cm⁻¹ (43% O, 39% Nb and 11% Ca). The lowest vibration that adds 0.1 or more is at 131 cm⁻¹ (47% Nb and 45% Ca), and adds 0.15. The polar vibrations' mean frequency, weighted by what each adds and taken over inverse squares, is 252 cm⁻¹.", "Optical vibrations at Γ, without the longitudinal shift, run from 126 to 836 cm⁻¹, and number 57. The lowest one's kinetic energy is 47% Nb, 35% Ca and 15% O, and the highest one's 100% O. With the field that a long polar wave brings, the polar vibrations reach 803 cm⁻¹ at most, so the highest frequency is still the 836 of one that isn't polar."]}, "run_times": {"this_calculation": ["Our DFT code, r²SCAN+D4 finite-difference Γ-point phonons with their ground state (20 atoms, 36 k-points): 3.0 min on 16 vCPUs (AMD EPYC).", "Our DFT code, r²SCAN DFPT permittivity and Born charges with their ground state (20 atoms, 36 k-points, 144-point k-mesh for the field's response in a reduced basis): 4.1 min on 16 vCPUs (Intel Xeon).", "Together these used 1.9 vCPU-hours."]}}